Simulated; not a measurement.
{"formula": "Cs2Ni3PdF12", "space_group": "R-3m", "property": "band gap", "method": {"name": "HSE06, without phonons or spin–orbit coupling", "program": "dft", "known_error": "In our tests on 44 magnetic insulators of 3d metals, HSE06 missed the measured gap, mostly an edge of absorption, by 0.7 eV on average, and was usually too wide."}, "notes": ["Coordinates of k are in the reciprocal axes of the conventional cell.", "The remaining notes are on the crystal's structure and ground state.", "r²SCAN+U can choose the wrong magnetic order, or give one to a crystal that really has none."], "caution": "The crystal's structure or ground state is in some doubt; see the notes after the results.", "structure": {"cell": {"a": 7.281, "c": 18.194}, "sites": [["Cs", "6c", 0, 0, 0.3866], ["Ni", "9d", 0.5, 0, 0.5], ["Pd", "3a", 0, 0, 0], ["F", "18h", 0.1286, 0.8714, 0.9428], ["F", "18h", 0.1306, 0.8694, 0.1907]], "relaxed_in": "r²SCAN+U (U = 2.4 eV on Ni)", "starting_structure": "a calculated one from the Alexandria database"}, "values": {"band_gap_eV": 1.83, "gap_type": "direct", "valence_top_at": "zone-boundary point k = (0, 0, 1.5)", "conduction_bottom_at": "zone-boundary point k = (0, 0, 1.5)", "least_direct_gap_eV": 1.83, "sizes_of_the_largest_moments_within_atomic_spheres_μB": {"Ni": 1.74}}, "ground_state": {"method": "r²SCAN+U", "program": "dft", "energy_above_hull_meV_per_atom": 38, "band_gap_eV": 0.8, "magnetic_order": "ferrimagnetic", "kind_of_order_is_decided_in_this_method": false}, "notes_on_the_results": {"notes": ["Both edges belong to the majority spin.", "The conduction bands are as low at the zone-boundary point k = (0, 0.5, 1), to within 0.01 eV.", "The remaining notes are on the crystal's structure and ground state.", "The magnetic order is undecided, since the lowest states are too close to rank with confidence.", "A non-collinear magnetic order, of which none was calculated, is likely to be lower."]}, "run_times": {"this_property": ["HSE06 single point with band energies (18 atoms, 3×3×3 k-mesh, bands at 6 k-points, spin-polarised): 2.4 min on 16 vCPUs (Intel Xeon)."]}}